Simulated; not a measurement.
{"step": "Si–H + NH₃ → Si–NH₂ + H₂", "site": "a dangling bond on Si, backed by three O", "place": "4.3 Å into the amorphous SiO₂ from interface 2, strained Si₀.₇₅Ge₀.₂₅(110) under SiO₂", "stack": "SiO₂ on strained Si₀.₇₅Ge₀.₂₅(110)", "series": ["a molecule that takes the H off one passivated site (at H127, a dangling bond on Si, backed by three O) in a stack of SiO₂ on strained Si₀.₇₅Ge₀.₂₅(110), by the molecule", "the step X–H + NH₃ → X–NH₂ + H₂ (X is the site's own atom), at the dangling bonds in a stack of SiO₂ on strained Si₀.₇₅Ge₀.₂₅(110)"], "model": "The clean cell has 231 atoms and is 10.9 × 11.5 Å in the plane. It repeats 19 Å of Si₀.₇₅Ge₀.₂₅ and 12 Å of amorphous SiO₂, with no vacuum. In the plane the Si₀.₇₅Ge₀.₂₅ has r²SCAN's lattice constant of Si (a = 5.444 Å). The alloy has its share of Ge in each plane, at random, but its atoms that bond to the film's anions are all Si, and so are those that bear H. Its band edges are those of a 16-atom cell, which in r²SCAN lay within 0.06 eV (about 10% of the gap) of the mean of six random 64-atom ones. The film is one small, fully bonded network of about 2.3 g/cm³, which stands in for the glass. The channel's atoms with one, two and three bonds to O number 10, 1 and 0 at interface 1, and 10, 0 and 0 at interface 2. The cell has the bonds of a model of SiO₂ on Si(110). That is one of 48 networks that were annealed by switching bonds under a model of springs, with six H atoms on chosen sorts of site. The learned potential PET-MAD relaxed the lowest, and r²SCAN chose among eight for a low energy, a clean gap, a small field in the channel and a usual density. The cell was aged until 47 anneals and pushes with PET-MAD proposed nothing that r²SCAN put 0.01 eV lower. r²SCAN then relaxed its atoms and its period. A real interface has many local structures, and this is only one.", "method": "Plane-wave PAW DFT in our DFT code, with waves that fade out about a cutoff of 510 eV and end at 561, the one k-point (¼, ¼, ¼) and 0.01 eV of Gaussian smearing. A model of springs sketched routes for this step, with its possible partners and the sides from which they meet. PET-MAD and another learned potential followed those, and proposed 2 routes. The meta-GGA r²SCAN took a single point at each one's top, and relaxed the ends of each, with all atoms free in a fixed lattice. It ran a climbing-image nudged elastic band of five inner images on 1 of them. The screened hybrid HSE06 then relaxed that route's ends and band again. The values in the double range-separated hybrid HISS are single points on HSE06's structures. The values in r²SCAN+rVV10 and the GGA RPBE are single points on r²SCAN's structures. The periodic images of each stage's fitted dipole are removed by this study's own model of layered dielectrics. Every functional's start, top and end were solved with a search for lower electronic states. This is one step at one site of one model, and another mechanism can be lower. The energies have no vibrations, tunnelling or temperature.", "known_errors": "Against 10 measured activation energies of H₂'s reaction with dangling bonds and of the H's loss, with zero-point terms, HSE06 was 0.35 eV off on average (16% of their size). That missed our marks, but beat predicting no change between like cases. The others' mean misses were: HISS 0.36 eV (17%), r²SCAN 0.39 eV (18%). At the Si and Ge of a channel, its barriers counted from H₂ in the gas were on average 0.33 eV too low (21%), and its energies to free an H atom 0.48 eV too high (18%). Some of the measured barriers count from H₂ dissolved in the oxide, which could move that first error by 0.1 eV (6%) either way. Those are all in Si, SiGe, SiC or SiO₂, and no other material's, passivant's or step's energy was checked. In 162 cases drawn at random, a wider search from another seed found a top over 0.1 eV lower in r²SCAN for 11, by up to 1.05 eV (65% of its barrier). In 124 cases, VASP's r²SCAN barrier on the same structures differed by 0.01 eV on average (0.9%).", "notes": ["In HSE06 and r²SCAN the program warned that an end may lie above its minimum, which would make the barrier from it too low.", "In HSE06 and r²SCAN an atom over 5 Å away moves by over 0.4 Å between the ends, so the energies may include a change in the stack itself.", "In HSE06 the path passes a well of at least 0.49 eV, so it is more than one step, and only one of its tops was climbed.", "In HSE06 the path dips at least 0.18 eV under its start on that side of the top, so the barrier from that dip is higher.", "In HSE06 the path dips at least 0.43 eV under its end on that side of the top, so the barrier from that dip is higher.", "In r²SCAN the path passes a well of at least 0.41 eV, so it is more than one step, and only one of its tops was climbed.", "In r²SCAN the path dips at least 0.24 eV under its start on that side of the top, so the barrier from that dip is higher.", "In r²SCAN the path dips at least 0.35 eV under its end on that side of the top, so the barrier from that dip is higher.", "In r²SCAN another route's start, with the reactants placed otherwise, lies 0.36 eV under this one's, so the barrier from there is that much higher."], "conventions": "The reaction energy is the end's less the start's. Each is this route's own local minimum, with the reactants or the products side by side, and their lowest form can lie well under it. Atoms keep their numbers in the clean stack, but for added ones and the site's own H, which follow those, and z runs across the layers. Each near atom is given in one periodic image, so a bond may cross the cell's edge. An IAO charge is an atom's charge in our DFT code's intrinsic atomic orbitals.", "bonds_in_HSE06": {"broken": ["Si126–H232", "N233–H236"], "formed": ["Si126–N233", "H232–H236"]}, "barrier_eV": {"HSE06": 0.97, "HISS": 1.15, "r²SCAN": 0.96, "r²SCAN+rVV10": 0.95, "RPBE": 0.81}, "reverse_barrier_eV": {"HSE06": 1.55, "HISS": 1.76, "r²SCAN": 1.55, "r²SCAN+rVV10": 1.54, "RPBE": 1.35}, "reaction_energy_eV": {"HSE06": -0.58, "HISS": -0.61, "r²SCAN": -0.59, "r²SCAN+rVV10": -0.58, "RPBE": -0.54}, "eV over the neutral passivated site alone and NH₃ in the gas": {"start": {"HSE06": 0.85, "HISS": 0.73, "r²SCAN": 0.56, "r²SCAN+rVV10": 0.3, "RPBE": 1.47}, "top": {"HSE06": 1.81, "HISS": 1.88, "r²SCAN": 1.52, "r²SCAN+rVV10": 1.26, "RPBE": 2.27}, "end": {"HSE06": 0.27, "HISS": 0.12, "r²SCAN": -0.03, "r²SCAN+rVV10": -0.28, "RPBE": 0.92}}, "agreement_of_the_functionals": {"spread_of_the_barrier": "0.34 eV, or 35% of HSE06's barrier", "all_give_the_reaction_energy_one_sign": true}, "paths": {"HSE06": {"distance_along_it_angstrom": [0.0, 2.74, 5.54, 8.83, 10.29, 14.13, 16.87], "uncorrected_energy_eV": [0.0, -0.18, 0.97, -1.01, -0.94, -0.51, -0.58], "lengths_angstrom": {"Si126–H232": [1.46, 1.49, 1.77, 3.56, 3.04, 3.02, 3.45], "Si126–N233": [3.4, 2.02, 1.81, 1.67, 1.67, 1.67, 1.68], "H232–H236": [1.86, 2.29, 1.07, 0.74, 0.74, 0.74, 0.74], "N233–H236": [1.01, 1.01, 1.26, 3.39, 3.65, 2.38, 2.91]}}, "r²SCAN": {"distance_along_it_angstrom": [0.0, 1.96, 4.72, 6.83, 9.67, 13.69, 15.8], "uncorrected_energy_eV": [0.0, -0.24, -0.24, 0.96, -0.94, -0.54, -0.59], "lengths_angstrom": {"Si126–H232": [1.46, 1.46, 1.5, 1.77, 3.39, 3.32, 3.41], "Si126–N233": [3.38, 2.19, 1.95, 1.82, 1.67, 1.67, 1.68], "H232–H236": [1.9, 2.23, 2.32, 1.08, 0.74, 0.73, 0.74], "N233–H236": [1.01, 1.01, 1.02, 1.26, 3.14, 2.26, 2.91]}}}, "hydrogen's_vibrations_in_r²SCAN": {"moving_atoms_with_all_others_held": ["H232", "H236"], "harmonic_modes_per_cm": {"start": [806, 857, 925, 1237, 2308, 3505], "top": ["1328i", 851, 996, 1431, 1677, 1865], "end": [361, 489, 579, 657, 791, 4385]}, "zero_point_energy_to_add_eV": {"barrier": {"H": -0.175, "D": -0.124}, "reverse_barrier": {"H": -0.027, "D": -0.019}, "reaction_energy": {"H": -0.147, "D": -0.104}}}, "electrons_in_HSE06": {"gap of Si₀.₇₅Ge₀.₂₅, eV": 0.9, "start": {"iao_charges": {"H232": -0.18, "N233": -0.83, "H234": 0.28, "H235": 0.29, "H236": 0.27, "Si126": 1.58}, "localised orbitals over the valence edge of Si₀.₇₅Ge₀.₂₅": [{"eV": -2.06, "spin": "both", "filling": 1.0, "largest_shares": {"N233": 0.59}}]}, "top": {"iao_charges": {"H232": -0.27, "N233": -0.84, "H234": 0.33, "H235": 0.33, "H236": 0.25, "Si126": 1.68}, "localised orbitals over the valence edge of Si₀.₇₅Ge₀.₂₅": [{"eV": -1.7, "spin": "both", "filling": 1.0, "largest_shares": {"H232": 0.23, "N233": 0.1, "H236": 0.05, "O204": 0.05}}]}, "end": {"iao_charges": {"H232": 0.05, "N233": -0.97, "H234": 0.32, "H235": 0.32, "H236": -0.05, "Si126": 1.78}, "localised orbitals over the valence edge of Si₀.₇₅Ge₀.₂₅": [{"eV": -2.39, "spin": "both", "filling": 1.0, "largest_shares": {"N233": 0.57}}]}}, "ends_in_HSE06": {"start": [{"atom": "H232", "bonds_angstrom": {"Si126": 1.46}}, {"atom": "N233", "bonds_angstrom": {"H236": 1.005, "H235": 1.006, "H234": 1.007}, "bond_angles_degrees": [107.4, 107.6, 108.4]}, {"atom": "H234", "bonds_angstrom": {"N233": 1.007}}, {"atom": "H235", "bonds_angstrom": {"N233": 1.006}}, {"atom": "H236", "bonds_angstrom": {"N233": 1.005}}, {"atom": "Si126", "bonds_angstrom": {"H232": 1.46, "O208": 1.6, "O172": 1.613, "O204": 1.626}, "bond_angles_degrees": [107.0, 107.6, 108.7, 110.8, 111.1, 111.7]}], "end": [{"atom": "H232", "bonds_angstrom": {"H236": 0.742}}, {"atom": "N233", "bonds_angstrom": {"H235": 1.006, "H234": 1.006, "Si126": 1.68}, "bond_angles_degrees": [110.6, 118.7, 121.4]}, {"atom": "H234", "bonds_angstrom": {"N233": 1.006}}, {"atom": "H235", "bonds_angstrom": {"N233": 1.006}}, {"atom": "H236", "bonds_angstrom": {"H232": 0.742}}, {"atom": "Si126", "bonds_angstrom": {"O208": 1.601, "O172": 1.607, "O204": 1.628, "N233": 1.68}, "bond_angles_degrees": [104.4, 105.7, 108.9, 111.3, 111.8, 114.4]}]}, "near_atoms_in_HSE06_angstrom": {"start": {"H236": [-1.77, 0.12, -0.98], "H232": [-0.62, -0.18, 0.46], "N233": [-2.68, -0.01, -1.38], "Si126": [-0.66, -1.59, 0.85], "H235": [-3.33, -0.14, -0.62], "H234": [-2.65, -0.86, -1.92], "O164": [0.69, 1.93, 1.43], "O204": [0.12, -2.51, -0.24], "O172": [0.05, -1.7, 2.3], "O194": [-0.38, -1.25, -2.45], "O190": [1.61, 0.39, -2.43], "O201": [2.67, 1.68, -0.42], "Si132": [0.28, -0.01, -3.21], "O208": [-2.16, -2.13, 1.0], "Si149": [2.01, 2.58, 0.75], "Si139": [-0.21, -2.7, -1.81], "O206": [-2.04, 2.64, -1.12], "O180": [-0.76, 1.21, -3.14], "Si143": [1.51, -1.66, 2.92], "Si138": [2.73, 1.47, -2.04], "O218": [-1.51, 1.96, 2.88], "Si141": [-1.38, 2.6, -2.61], "O220": [-0.15, 3.64, -2.52], "O214": [1.6, 4.02, 0.13], "O210": [-1.64, -3.46, -1.99], "O196": [-3.7, 0.62, 2.65], "O162": [-4.15, 1.84, 0.35], "O183": [2.43, 2.9, -2.71], "Si147": [-3.4, -3.13, 1.06], "Si158": [-3.55, 2.96, -0.65], "O215": [-4.6, -2.4, 0.27], "O167": [-5.17, -0.74, -1.74], "Si151": [-4.79, 1.42, 1.76], "Si140": [-5.2, -2.28, -1.25], "O160": [-4.24, -3.1, -2.26], "O223": [-4.42, 1.15, -3.64]}, "top, those over 0.1 Å from the start": {"H236": [0.0, 0.0, 0.0], "H232": [0.84, -0.6, 0.28], "N233": [-1.25, -0.03, 0.13], "Si126": [-0.55, -1.58, 0.77], "H235": [-1.57, 0.62, 0.84], "H234": [-1.92, -0.06, -0.62], "O204": [0.07, -2.67, -0.29], "O172": [0.0, -1.49, 2.3], "O208": [-1.96, -2.35, 1.1], "Si139": [-0.26, -2.79, -1.85], "O206": [-2.16, 2.42, -1.21], "O180": [-0.9, 1.09, -3.18], "Si143": [1.47, -1.55, 2.91], "O220": [-0.11, 3.46, -2.43], "O210": [-1.68, -3.54, -2.07], "O162": [-4.21, 1.8, 0.26], "O183": [2.5, 2.82, -2.81], "Si147": [-3.29, -3.19, 1.06], "O215": [-4.41, -2.34, 0.24], "O167": [-4.71, -0.63, -1.8], "Si140": [-5.0, -2.13, -1.25]}, "end, those over 0.1 Å from the start": {"H236": [0.25, 2.09, -0.92], "H232": [0.06, 1.42, -0.66], "N233": [-1.26, -0.12, 0.22], "H235": [-1.44, 0.63, 0.87], "H234": [-1.9, -0.07, -0.56], "O164": [0.79, 1.9, 1.54], "O172": [0.11, -1.34, 2.16], "O194": [-0.46, -1.27, -2.51], "O208": [-1.91, -2.58, 1.28], "O206": [-2.18, 2.4, -1.3], "O180": [-0.81, 1.16, -3.28], "Si143": [1.52, -1.52, 2.87], "Si141": [-1.41, 2.55, -2.73], "O196": [-3.62, 0.68, 2.6], "O162": [-4.17, 1.78, 0.25], "Si147": [-3.33, -3.28, 1.14], "Si158": [-3.61, 2.9, -0.75], "O215": [-4.34, -2.32, 0.31], "O167": [-4.73, -0.62, -1.76], "Si140": [-4.97, -2.12, -1.18]}}, "run_times": ["r²SCAN relaxation in our DFT code (231 atoms): 51 s on 16 vCPUs (AMD EPYC).", "r²SCAN single point with a search for lower states in our DFT code, 4 runs (231 to 235 atoms): 155 to 251 s each on 16 vCPUs (AMD EPYC, Intel Xeon).", "sketches of the reaction's routes from a model of springs: 6 s on 2 vCPUs (AMD EPYC).", "searches for saddles and their ends with a learned potential, and not DFT (235 atoms): 156 s on one shared H100.", "r²SCAN single point in our DFT code, 2 runs (235 atoms): 65 to 69 s each on 16 vCPUs (AMD EPYC 9755, Intel Xeon 6975P-C).", "r²SCAN relaxation of a reaction's end in our DFT code, 6 runs (235 atoms): 132 to 494 s each on 16 vCPUs (AMD EPYC, AMD EPYC 9755, Intel Xeon, Intel Xeon 6975P-C).", "search of the reaction's routes with the learned potential PET-MAD (235 atoms): 904 s on 16 vCPUs (AMD EPYC).", "r²SCAN elastic band in our DFT code (235 atoms): 1,502 s on 16 vCPUs (AMD EPYC).", "HSE06 relaxation in our DFT code (231 atoms): 279 s on 16 vCPUs (AMD EPYC).", "HSE06 single point with a search for lower states in our DFT code (231 atoms): 31 s on one H200.", "HSE06 relaxation of a reaction's end in our DFT code (235 atoms): 374 s on 16 vCPUs (Intel Xeon 6975P-C).", "HSE06 relaxation of a reaction's end in our DFT code (235 atoms): 17 s on one H100.", "HSE06 elastic band in our DFT code (235 atoms): 220 s on one H100.", "HSE06 single point with a search for lower states in our DFT code, 3 runs (235 atoms): 34 s each on one H100.", "HISS single point with a search for lower states in our DFT code, 3 runs (235 atoms): 48 to 49 s each on one H100.", "HISS single point with a search for lower states in our DFT code (231 atoms): 48 s on one H200.", "RPBE single point with a search for lower states in our DFT code, 4 runs (231 to 235 atoms): 83 to 218 s each on 16 vCPUs (AMD EPYC, Intel Xeon).", "r²SCAN+rVV10 single point with a search for lower states in our DFT code, 4 runs (231 to 235 atoms): 113 to 224 s each on 16 vCPUs (AMD EPYC, Intel Xeon).", "r²SCAN displacements of hydrogen in our DFT code, 3 runs (235 atoms): 238 to 627 s each on 16 vCPUs (AMD EPYC, Intel Xeon)."]}